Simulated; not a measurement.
{"formula": "Mg4P6N12S", "space_group": "I-43m", "property": "surface energy and band edges", "of": {"face": "(2 1 1)", "terminations": ["half a plane of N, with N at 0.37 Å beneath it as cut", "half a plane of N, with 2 P at 0.64 Å beneath it as cut"]}, "method": {"name": "r²SCAN on a slab, with HSE06 for the band edges that are marked so", "program": "dft", "known_error": "In our tests on ten faces, ionisation energies were on average 0.4 eV off in HSE06 and 0.8 in r²SCAN, and up to 1.1 and 1.7 too low (MgO), and seven faces' affinities 0.3 and 0.4 eV off on average, and up to 0.9 and 1.2; the surface energy is untested."}, "notes": ["The band edges given are the crystal's own.", "Broken P–N bonds may be left dangling, and a face that rebonds can have a far lower energy and other band edges.", "The surface stress is rough: in our test on one face of a metal, it went from 0.8 to 1.9 N/m with the mesh and the thickness.", "The cut leaves half of one plane on each side, and a face that ends in a whole plane can have very different values.", "The cut breaks 4.8 Mg–N (2.07 Å), 4.8 P–N (1.63 Å) and 1.2 Mg–S (2.46 Å) bonds per nm², for the two new faces together.", "The slab's two sides differ, so its energy and stress are their means, and any pair of numbers is in the order of the terminations.", "The slab is bare and stoichiometric. A learned potential (PET-OMat) chose its cut and starting positions, from which r²SCAN relaxed it, with its middle held. A reconstruction may have been missed.", "The remaining notes are on the crystal's structure and ground state.", "The gap in r²SCAN is typically 20 to 30% too narrow, by our tests."], "caution": "Some of these results are doubtful; see the notes after them.", "values": {"mean_surface_energy_J_per_m2": 2.17, "ionisation_energy_eV": [6.6, 7.33], "electron_affinity_eV": [1.08, 1.81], "ionisation_energy_hse06_eV": [7.17, 7.92], "electron_affinity_hse06_eV": [0.82, 1.57], "work_function_eV": [5.64, 6.37], "mean_tensile_surface_stress_averaged_over_directions_N_per_m": -0.1, "outer_atoms_move_out_from_slab_middle_A": [{"N": 0.03}, {"N": -0.12}]}, "structure": {"cell": {"a": 8.285}, "sites": [["Mg", "8c", 0.1713, 0.1713, 0.1713], ["P", "12d", 0.25, 0.5, 0], ["N", "24g", 0.1428, 0.1428, 0.4173], ["S", "2a", 0, 0, 0]], "relaxed_in": "r²SCAN", "starting_structure": "a measured one from the Crystallography Open Database", "slab": {"atoms": 138, "thickness_A": 20.3, "surface_cell": {"a": 7.18, "b": 11.72, "gamma": 90.0}}}, "ground_state": {"method": "r²SCAN", "program": "dft", "energy_above_hull_meV_per_atom": 0, "magnetic_order": "none"}, "notes_on_the_results": {"notes": ["Relaxing moves Mg atoms by up to 1.2 Å, so the values are of a face that has rearranged, and may no longer end as it was cut.", "The slab has next to no gap, because its faces have states of their own or charge passes between them. Moments or a larger reconstruction could open a gap and lower the energy.", "HSE06 was run on a mesh that is coarse for a slab with no gap, so its band edges are less sure.", "Another cut of this face, which the learned potential puts about as low or lower, wasn't calculated to the end or failed a check."]}, "run_times": {"this_property": ["The learned potential PET-OMat, first guess at the structure, which DFT may not use (23 atoms): 9 s on 4 vCPUs (AMD EPYC).", "The learned potential PET-OMat, screening and relaxations of candidate slabs, 4 runs: from 1.8 min (at most 128 atoms, 1 face) to 4.8 min (at most 200 atoms, 2 faces) on 16 vCPUs (Intel Xeon), summing to 14 min.", "r²SCAN single point, 19 runs: from 19 s (69 atoms, 9 k-points, cell with vacuum) to 12 min (138 atoms, 40 k-points, cell with vacuum) on 16 vCPUs, summing to 43 min.", "r²SCAN single point, 5 runs: from 12 s (23 atoms, 54 k-points) to 68 s (46 atoms, 30 k-points) on 4 vCPUs (AMD EPYC), summing to 2.7 min.", "r²SCAN relaxation in a fixed cell, 7 runs (cell with vacuum): from 25 s (69 atoms, 4 k-points, 6 steps) to 8.7 min (138 atoms, 24 k-points, 8 steps) on 16 vCPUs (AMD EPYC), summing to 17 min.", "r²SCAN single point with band energies, 3 runs (cell with vacuum): from 83 s (115 atoms, 9 k-points, bands at 16 k-points) to 9.7 min (138 atoms, 40 k-points, bands at 17 k-points) on 16 vCPUs (AMD EPYC), summing to 14 min.", "r²SCAN single point with band energies (23 atoms, 3×3×3 k-mesh, bands at 1 k-point): 9 s on 4 vCPUs (AMD EPYC).", "HSE06 single point with band energies (23 atoms, 3×3×3 k-mesh, bands at 2 k-points): 22 s on 16 vCPUs (AMD EPYC).", "HSE06 single point, 3 runs (cell with vacuum): from 29 min (69 atoms, 4 k-points) to 3.2 h (92 atoms, 6 k-points) on 16 vCPUs (AMD EPYC), summing to 4.5 h.", "Together these used 97 vCPU-hours.", "These runs were for 6 cuts of its faces together."]}}